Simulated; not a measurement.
{"formula": "CaCr4(PO4)4", "space_group": "P1", "property": "Bader charges", "method": {"name": "r²SCAN+U (U = 1 eV on Cr), with Bader's analysis of the density", "program": "our DFT code", "known_error": "In our tests on over 100 crystals, our DFT code's and VASP's mean charges of an element differed by 0.01 e in the median, and by about 0.3 e at most, in perchlorates, where our DFT code's match a calculation with all the electrons."}, "notes": ["Sites are numbered by element in the order of the structure's list, and are given only where an element's atoms differ by 0.05 e or more.", "A Bader charge is not an oxidation state: in a salt it's usually smaller, and in an alloy it also counts how the atoms share the space.", "Our own script averages the atoms' charges, and gives any maximum of the density on a bond between two like atoms of a non-metal or metalloid to those atoms.", "The remaining notes are on the crystal's structure and ground state.", "In our tests on oxides, the gap in r²SCAN with a U missed measured ones by 0.5 eV on average, and was about as often too wide as too narrow.", "r²SCAN+U can choose the wrong magnetic order, or give one to a crystal that really has none."], "values": {"mean_charges_e": {"Ca": 1.68, "Cr": 1.73, "P": 3.87, "O": -1.51}, "charges_of_unlike_sites_e": {"Cr1": 1.9, "Cr2": 1.54, "Cr3": 1.53, "Cr4": 1.96, "O1": -1.49, "O2": -1.46, "O3": -1.52, "O4": -1.53, "O5": -1.51, "O6": -1.52, "O7": -1.52, "O8": -1.49, "O9": -1.52, "O10": -1.49, "O11": -1.55, "O12": -1.48, "O13": -1.51, "O14": -1.49, "O15": -1.52, "O16": -1.52}, "mean_basin_volumes_Å3": {"Ca": 12.6, "Cr": 9.4, "P": 2.8, "O": 14.7}}, "structure": {"cell": {"a": 5.5, "b": 6.345, "c": 9.272, "alpha": 76.23, "beta": 82.15, "gamma": 78.3}, "sites": [["Ca", "1a", 0.0188, -0.0084, 0.0037], ["Cr", "1a", 0.0778, 0.4803, 0.0365], ["Cr", "1a", 0.2644, 0.5852, 0.4144], ["Cr", "1a", 0.6192, 0.2815, 0.2408], ["Cr", "1a", 0.8066, 0.3785, 0.6111], ["P", "1a", 0.138, 0.1399, 0.3616], ["P", "1a", 0.2491, 0.2858, 0.7293], ["P", "1a", 0.6364, 0.587, 0.9134], ["P", "1a", 0.7413, 0.7222, 0.2857], ["O", "1a", 0.057, 0.1324, 0.7365], ["O", "1a", 0.1161, 0.4977, 0.6257], ["O", "1a", 0.1386, 0.1934, 0.1867], ["O", "1a", 0.2066, 0.8972, 0.4161], ["O", "1a", 0.2405, 0.3041, 0.8936], ["O", "1a", 0.3308, 0.2633, 0.3975], ["O", "1a", 0.3656, 0.6622, 0.9746], ["O", "1a", 0.5152, 0.2178, 0.6689], ["O", "1a", 0.5443, 0.6089, 0.2438], ["O", "1a", 0.6451, 0.5451, 0.7605], ["O", "1a", 0.6953, 0.9692, 0.2167], ["O", "1a", 0.7619, 0.3663, 0.023], ["O", "1a", 0.7439, 0.6643, 0.4541], ["O", "1a", 0.8254, 0.7331, 0.9257], ["O", "1a", 0.8827, 0.2387, 0.4317], ["O", "1a", 0.9986, 0.6379, 0.2032]], "relaxed_in": "r²SCAN+U (U = 1 eV on Cr)", "starting_structure": "a calculated one from the Materials Project"}, "ground_state": {"method": "r²SCAN+U", "program": "our DFT code", "energy_above_hull_meV_per_atom": 96, "magnetic_order": "ferrimagnetic"}, "notes_on_the_results": {"notes": ["The basins leave out 3% of the cell, where the density is under 0.001 electrons per bohr³."]}, "run_times": {"this_property": ["Our DFT code, r²SCAN+U single point with Bader charges (25 atoms, 144 k-points, spin-polarised): 1.9 min on 16 vCPUs (AMD EPYC)."]}}